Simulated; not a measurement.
{"formula": "FePO4·H2O", "space_group": "C2/c", "property": "orbital make-up of the electronic states", "method": {"name": "r²SCAN+U (U = 2.5 eV on Fe), with Löwdin's projections of the states", "program": "our DFT code", "known_error": "In our tests on eleven compounds of Cr to Ni, VASP's U, which acts on other orbitals than our DFT code's, gave the d states 1 to 9 points more of the valence edge, in one made the lowest empty state another band's, and moved the d states' centre up by up to 0.4 eV and the anion's p down by up to 0.6 in the five where those were compared, while another choice of orbitals often changes a share by 10 to 60% of itself."}, "notes": ["Our DFT code projects the states on free atoms' orbitals, made orthogonal by Löwdin's method, and our own script averages over energy, so counts and shares are approximate.", "A shell's centre is the mean energy of the middle 80% of its filled states, over all its element's atoms, and its marks are the means around their 10% and 90% points. Its count includes its share of the bonds, so a formally empty shell has one too.", "What a shell has below the lowest energy that is counted, as in the 2s bands of N, O and F, is left out, so its count can be short.", "Energies are from the valence-band top, and states are counted down to −12 eV. A shell may have gaps between its marks, so its centre is a mean and needn't be a level. Weight in a distant band can pull a mark far out, and the centre too.", "The U lowers the filled states of the shell that it acts on and raises the empty ones, so these figures depend on its size.", "The shares of the highest filled and the lowest empty state are means over any states that are degenerate with them. Those within 0.3 eV can differ, since a flatter band nearby can outweigh that state.", "The rest of the states lies in shells that aren't named, such as most elements' outer s, or in no orbital, as between the atoms. Most metals' empty p shells aren't projected on, so their neighbours' counts and shares take in part of that weight.", "The remaining notes are on the crystal's structure and ground state.", "In our tests on oxides, the gap in r²SCAN with a U missed measured ones by 0.5 eV on average, and was about as often too wide as too narrow.", "r²SCAN+U can choose the wrong magnetic order, or give one to a crystal that really has none."], "structure": {"cell": {"a": 6.66, "b": 7.822, "c": 7.408, "beta": 114.51}, "sites": [["Fe", "4c", 0.25, 0.25, 0], ["H", "8f", 0.0928, 0.0395, 0.7034], ["P", "4e", 0, 0.42, 0.25], ["O", "4e", 0, 0.8857, 0.25], ["O", "8f", 0.0281, 0.3091, 0.0924], ["O", "8f", 0.2075, 0.4657, 0.8458]], "relaxed_in": "r²SCAN+U (U = 2.5 eV on Fe)", "starting_structure": "a calculated one from the Materials Project"}, "values": {"filled_shells": {"Fe 3d": {"electrons_per_atom": 5.6, "centre_eV": -6.07, "lower_mark_eV": -7.9, "upper_mark_eV": -2.2}, "H 1s": {"electrons_per_atom": 0.4, "centre_eV": -7.9, "lower_mark_eV": -9.0, "upper_mark_eV": -4.8}, "P 3p": {"electrons_per_atom": 1.0, "centre_eV": -5.2, "lower_mark_eV": -7.1, "upper_mark_eV": -2.6}, "O 2p": {"electrons_per_atom": 5.1, "centre_eV": -3.48, "lower_mark_eV": -7.6, "upper_mark_eV": -0.8}}, "shares_within_0.3_eV_of_the_valence_band_top_percent": {"O 2p": 84, "Fe 3d": 13, "the rest": 2}, "shares_within_0.3_eV_of_the_conduction_band_bottom_percent": {"Fe 3d": 92, "O 2p": 7, "the rest": 1}, "shares_of_the_highest_filled_state_percent": {"O 2p": 85, "Fe 3d": 12, "the rest": 2}, "shares_of_the_lowest_empty_state_percent": {"Fe 3d": 93, "O 2p": 4, "P 3p": 1, "the rest": 1}}, "ground_state": {"method": "r²SCAN+U", "program": "our DFT code", "energy_above_hull_meV_per_atom": 0, "magnetic_order": "antiferromagnetic"}, "run_times": {"this_property": ["Our DFT code, r²SCAN+U single point with density of states (36 atoms, 4×4×4 k-mesh, 567-point k-mesh for the density of states, spin-polarised): 78 s on 16 vCPUs (AMD EPYC)."]}}